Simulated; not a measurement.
{"formula": "Mn2O3F", "space_group": "Amm2", "property": "a calculation that gave no result", "of": {"calculation": "magnetocrystalline anisotropy", "settings": {"functional": "r2SCAN", "self-consistent": false}}, "method": {"name": "magnetocrystalline anisotropy, for the crystal as relaxed in r²SCAN+U (U = 1.7 eV on Mn)", "program": "dft"}, "notes": ["The remaining notes are on the crystal's structure and ground state.", "r²SCAN+U can choose the wrong magnetic order, or give one to a crystal that really has none."], "caution": "The crystal's structure or ground state is in some doubt; see the notes after the results.", "structure": {"cell": {"a": 8.895, "b": 6.229, "c": 6.506}, "sites": [["Mn", "2a", 0, 0, 0], ["Mn", "2b", 0.5, 0, 0.4831], ["Mn", "4c", 0.1665, 0, 0.4745], ["Mn", "4c", 0.3323, 0, 0.9517], ["O", "2a", 0, 0, 0.2867], ["O", "4c", 0.3306, 0, 0.6642], ["O", "4e", 0.5, 0.1957, 0.9574], ["O", "8f", 0.1672, 0.1916, 0.979], ["F", "2a", 0, 0, 0.701], ["F", "4c", 0.3431, 0, 0.2567]], "relaxed_in": "r²SCAN+U (U = 1.7 eV on Mn)", "starting_structure": "a calculated one from the Materials Project"}, "ground_state": {"method": "r²SCAN+U", "program": "dft", "energy_above_hull_meV_per_atom": 46, "magnetic_order": "ferromagnetic", "kind_of_order_is_decided_in_this_method": false}, "notes_on_the_results": {"notes": ["The anisotropy is not settled, since the spins' response to spin–orbit coupling comes out unstable. An unstable response may be the method's fault, or the calculated collinear order may be no minimum.", "The remaining notes are on the crystal's structure and ground state.", "Another structure of this formula, one from the Materials Project in space group Amm2 too but with its atoms arranged differently, lies 12 meV per atom below the crystal.", "The crystal comes out as a metal with its U, which suits insulators: a U favours moments, and an order of charges or orbitals that would open a gap can be missed."]}, "run_times": {"this_calculation": ["r²SCAN single point with force-theorem magnetic anisotropy, stopped by an error, 3 runs (18 atoms, 216 k-points, spin-polarised): 1.8 to 4.7 min each on 16 vCPUs (Intel Xeon), summing to 8.3 min."]}}